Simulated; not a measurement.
{"material": "amorphous Si₇₀B₁₅Y₁₅ oxide", "nominal_atomic_percent": {"B": 5.26, "O": 64.91, "Si": 24.56, "Y": 5.26}, "how_its_cells_were_made": "The learned potential PET-MAD-S 1.6 cooled 6 melts of about 98 atoms (starting temperature 4100 to 4500 K) at 110 to 120 K/ps, with its pressure corrected to DFT's, to 45% of their starting temperature, and then to 300 K in a few ps. VASP, in r²SCAN+rVV10 without spin, then relaxed each glass's atoms and volume at 0 K. Springs kept the hot anions from pairing. So fast a quench leaves more disorder than a real glass has, and the composition may really crystallise or unmix.", "caution": "Some of these results are doubtful; see the notes after them.", "cells": 6, "density": {"method": "The volume that VASP's r²SCAN+rVV10 gave after the learned potential's quench.", "known_error": "It was 4% from the measured density (root mean square) in 45 oxide glasses and dense films.", "g_per_cm3": 2.69}, "thermal_conductivity": {"method": "Calculated by the harmonic theory of Allen and Feldman, in r²SCAN+rVV10 without spin, by our plane-wave PAW DFT code. That relaxed each cell's atoms again at its volume, to 0.003 eV/Å, and found its force constants by perturbation theory, at 500 eV and Γ. They were interpolated to 4×4×4 wavevectors, with the long-ranged forces of the Born charges. A mode's diffusivity sums its couplings to the others by the heat flux, and we gave that sum's delta function a Gaussian's standard deviation of 1.5 meV, which is four spacings of the lower half of the modes. The modes have Bose–Einstein statistics, and the structure is frozen at every temperature. Anharmonicity, the long free paths of sound waves, any electrons' heat and a film's interfaces are left out.", "known_error": "It usually reads low, and it failed its check on films. For about 55 bulk oxide glasses at room temperature, it gave a median 0.8 of the measured value, and 0.65 to 1.1 for eight in ten. About a quarter of those were measured as diffusivities, which we multiplied by our own heat capacities. For 19 oxide and nitride films the median was 0.8 too, but that range was 0.5 to 1.6, and it predicted the changes between one laboratory's films no better than assuming none. In–Zn and In–Ga–Zn oxides read 0.45 to 0.75, and no oxide of Hf or Zr could be checked. Other temperatures are nearly unchecked, and the cold values can be much lower still, as Si₃N₄'s was at 100 K.", "numerical_tests": "In tests on three to fourteen oxide cells each, other k-points, a higher cutoff or HSE06 moved the value at 300 K by under 2%. Twice the atoms moved Al₂O₃'s by 2%, and SiO₂'s by −1 ± 8%. VASP's force constants, with our own sum, agreed within 3% in two cells.", "at_300_k_w_per_m_k": 0.741, "its_standard_error_over_the_cells": 0.01, "by_cell_at_300_k_w_per_m_k": {"1": 0.724, "2": 0.758, "3": 0.736, "4": 0.697, "5": 0.783, "6": 0.747}, "thermal_diffusivity_at_300_k_mm2_per_s": 0.411, "by_temperature_w_per_m_k": {"100 K": 0.389, "150 K": 0.524, "200 K": 0.619, "250 K": 0.688, "300 K": 0.741, "400 K": 0.815, "500 K": 0.863, "600 K": 0.895}}, "minimum_thermal_conductivity": {"method": "Cahill and Pohl's formula, for comparison, with the speeds of sound from Voigt's averages of VASP's r²SCAN+rVV10 elastic constants. For those a learned potential proposed how the ions follow a strain.", "known_error": "For about 75 oxides and nitrides, the value at 300 K was a median 1.0 times the measured one, and 0.7 to 1.6 for eight in ten. Such cells' Young's moduli average about a fifth under the measured ones, so the speeds are probably a tenth low.", "longitudinal_and_transverse_speeds_km_per_s": [5.24, 3.04], "at_300_k_w_per_m_k": 0.97, "at_high_temperature_w_per_m_k": 1.1}, "thermodynamics": {"method": "Our harmonic sums over the same r²SCAN+rVV10 modes of our DFT code, at constant volume.", "known_error": "They weren't checked against measurements. They leave out anharmonicity, expansion, the glass transition and the configurational entropy.", "heat_capacity_j_per_g_k": {"100 K": 0.254, "150 K": 0.388, "200 K": 0.499, "250 K": 0.592, "300 K": 0.67, "400 K": 0.789, "500 K": 0.871, "600 K": 0.927}, "vibrational_entropy_at_300_k_j_per_k_and_mole_of_atoms": 15.1, "zero_point_energy_mev_per_atom": 102.0}, "vibrations": {"method": "Our sums over the same harmonic r²SCAN+rVV10 modes and Allen–Feldman diffusivities of our DFT code, with the cells pooled. A participation ratio is 1 where all atoms share a mode's energy equally.", "known_error": "They weren't checked against measurements. In four cells of various glasses, VASP's wavenumbers agreed within about 5 cm⁻¹ (root mean square). So small a cell describes the lowest band poorly, and overstates a localised mode's participation ratio.", "columns": ["per cent of the modes", "their mean diffusivity in mm²/s", "per cent of the conductivity at 300 K", "their mean participation ratio at Γ", "per cent of the infrared intensity at Γ, by the Born charges of every cell"], "by_wavenumber_per_cm": {"0 to 100": [7.0, 0.767, 21.5, 0.36, 0.3], "100 to 200": [12.9, 0.579, 28.7, 0.4, 1.2], "200 to 300": [12.1, 0.41, 17.8, 0.42, 2.3], "300 to 400": [11.8, 0.333, 12.6, 0.45, 4.5], "400 to 500": [11.2, 0.285, 8.9, 0.41, 8.3], "500 to 600": [6.5, 0.206, 3.2, 0.34, 4.5], "600 to 700": [5.4, 0.213, 2.2, 0.28, 3.4], "700 to 800": [5.6, 0.243, 2.1, 0.27, 3.7], "800 to 900": [4.9, 0.129, 0.8, 0.18, 5.9], "900 to 1000": [5.4, 0.108, 0.5, 0.13, 14.4], "1000 to 1100": [7.4, 0.18, 0.9, 0.19, 23.9], "1100 to 1200": [5.5, 0.258, 0.7, 0.16, 14.8], "1200 to 1300": [1.8, 0.153, 0.1, 0.07, 3.1], "1300 to 1400": [1.0, 0.1, 0.0, 0.04, 3.7], "1400 to 1500": [1.2, 0.108, 0.0, 0.03, 5.3], "1500 to 1600": [0.2, 0.052, 0.0, 0.02, 0.6], "2000 to 2100": [0.1, 0.007, 0.0, 0.02, 0.2]}}, "dielectric_response": {"method": "Perturbation theory in r²SCAN+rVV10 by our DFT code, on a shifted 2×2×2 mesh, with the ions' part from the harmonic modes at Γ. One soft mode can dominate that part in a cell, so these are medians over every cell.", "known_error": "These weren't themselves checked against measurements. In 356 oxide cells both constants were a median 2% above those of a method in VASP, whose static constant erred by about 25% against measured oxides. That one was 1.6 to 1.8 times too high for five of nine films with much La or Zr, and only 0.4 to 0.6 of the four highest measured constants, those of Nb₂O₅, SrTa₂O₆, LaLuO₃ and a bismuth borate.", "electronic_dielectric_constant": 2.42, "static_dielectric_constant": 5.61, "mean_born_charges_e": {"B": 2.19, "O": -1.69, "Si": 3.26, "Y": 3.5}}, "notes_on_the_results": {"caution": ["In these cells, as last relaxed in r²SCAN+rVV10 by our DFT code, boron has only two neighbours within 2 Å at 1 of 31 sites. The learned potential's fast quench often leaves such atoms, which a real glass needn't have. In r²SCAN+rVV10, cells with them typically have a harmonic mode at 1,800 to 2,100 cm⁻¹, which cells without them lack."]}, "run_times": ["r²SCAN+rVV10 relaxation, perturbation theory with a field and Allen–Feldman sums in our DFT code, 6 runs (97 to 102 atoms): 380 to 478 s each on 16 vCPUs (AMD EPYC)."]}